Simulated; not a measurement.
{"formula": "Ti4Rh2Pd3", "space_group": "C2/m", "property": "orbital make-up of the electronic states", "method": {"name": "r²SCAN, with Löwdin's projections of the states", "program": "our DFT code", "known_error": "In our tests on 61 crystals, our DFT code and VASP agreed within 0.05 eV on a centre and 1 point on a share nine times in ten, but another choice of orbitals often changes a share by 10 to 60% of itself, and typically moves a centre by 0.1 eV, or by 0.3 for an early metal's d and 0.7 for a metal's p."}, "notes": ["Our DFT code projects the states on free atoms' orbitals, made orthogonal by Löwdin's method, and our own script averages over energy, so counts and shares are approximate.", "A shell's centre is the mean energy of the middle 80% of its filled states, over all its element's atoms, and its marks are the means around their 10% and 90% points. Its count includes its share of the bonds, so a formally empty shell has one too.", "Energies are from the Fermi level, and states are counted down to −12 eV, or −17 for Ti 3d. A shell may have gaps between its marks, so its centre is a mean and needn't be a level. Weight in a distant band can pull a mark far out, and the centre too.", "Densities of states are of both spins, and are converged to about 5%, except beside narrow peaks and in dips. Those at the Fermi level are averaged over about 0.1 eV, so beside a steep edge they take in its tail.", "The rest of the states lies in shells that aren't named, such as most elements' outer s, or in no orbital, as between the atoms. Most metals' empty p shells aren't projected on, so their neighbours' counts and shares take in part of that weight."], "caution": "The crystal's structure or ground state is in some doubt; see the notes after the results.", "structure": {"cell": {"a": 8.433, "b": 3.919, "c": 8.374, "beta": 101.43}, "sites": [["Ti", "4i", 0.0283, 0, 0.3362], ["Ti", "4i", 0.3328, 0, 0.1155], ["Rh", "4i", 0.328, 0, 0.7879], ["Pd", "2a", 0, 0, 0], ["Pd", "4i", 0.3393, 0, 0.4376]], "relaxed_in": "r²SCAN", "starting_structure": "a calculated one from the Alexandria database"}, "values": {"filled_shells": {"Ti 3d": {"electrons_per_atom": 2.8, "centre_eV": -2.21, "lower_mark_eV": -4.8, "upper_mark_eV": -0.2}, "Rh 4d": {"electrons_per_atom": 8.3, "centre_eV": -3.06, "lower_mark_eV": -4.8, "upper_mark_eV": -1.5}, "Pd 4d": {"electrons_per_atom": 9.2, "centre_eV": -3.79, "lower_mark_eV": -5.1, "upper_mark_eV": -1.9}}, "states_at_the_fermi_level_per_eV_per_atom": 0.79, "mean_states_per_eV_per_atom_in_ranges_from_the_fermi_level": {"−1.5 to 0 eV": 0.66, "−0.3 to 0 eV": 0.85, "0 to 0.3 eV": 0.88, "0 to 1.5 eV": 1.13}, "shares_at_the_fermi_level_percent": {"Ti 3d": 65, "Rh 4d": 10, "Pd 4d": 9, "the rest": 16}, "states_at_the_fermi_level_per_eV_per_atom_of_its_element": {"Ti 3d": 1.16, "Rh 4d": 0.37, "Pd 4d": 0.21}}, "ground_state": {"method": "r²SCAN", "program": "our DFT code", "energy_above_hull_meV_per_atom": 66, "magnetic_order": "ferromagnetic", "kind_of_order_is_decided_in_this_method": false}, "notes_on_the_results": {"notes": ["Within 1.5 eV of the Fermi level the density of states, per eV and atom and averaged over about 0.1 eV, is highest (1.37) at +1.45 eV. Within 1.5 eV of the Fermi level it is lowest (0.45) at −1.30 eV.", "The remaining notes are on the crystal's structure and ground state.", "The magnetic order is undecided, since the lowest states are too close to rank with confidence. DFT often gives a metal weak moments that the real one lacks, so this one's may not be real."]}, "run_times": {"this_property": ["Our DFT code, r²SCAN single point with density of states (9 atoms, 500 k-points, 2,888-point k-mesh for the density of states, spin-polarised): 2.0 min on 16 vCPUs (AMD EPYC)."]}}